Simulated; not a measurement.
{"series": "The resistance of grain boundaries in WSi2 (C11b): symmetric tilt about [010]", "what_changes": "the tilt angle, which is 0° on (001). A member keeps its usual name, which may be another description of the same boundary.", "about": "These values are gathered from the members' own records, and the series may have further members that aren't given here. A pair of members is compared in the methods that have both. The methods disagree on it if two put it in opposite orders, each by more than any stated margin, and it's otherwise too close to tell if one is within that margin. Signs are counted likewise. A percentage is null where the mean size is within the margin. Agreement between methods doesn't show that they're right.", "quantities": [{"quantity": "the specific resistance at 300 K, in fΩ m²", "methods_and_checks": ["Landauer transmission from plane-wave DFT, in r²SCAN, PBEsol, LAK (the meta-GGA of Lebeda, Aschebrock and Kümmel) and PBEsol+SOC (with spin–orbit coupling), across one flat, ordered boundary that r²SCAN relaxed from potentials' proposals. The resistance leaves out the perfect crystals' ballistic one. We found no usable measurement of the resistance of a boundary or fault in such a compound. On elemental metals' clean boundaries this method missed its lab check, as in earlier studies, since real polycrystals resisted up to several times as much."], "members": [{"member": "(1 0 11)[010] symmetric tilt boundary, at 25°", "note": "In r²SCAN, PBEsol, LAK and PBEsol+SOC: a crystal has few channels. In the transmission's longer slab r²SCAN leaves a force of 0.16 eV/Å on a relaxed atom.", "r²SCAN": 9.6, "PBEsol": 8.82, "LAK": 10.1, "PBEsol+SOC": 8.85}, {"member": "(109)[010] symmetric tilt boundary, at 30°", "note": "In r²SCAN, PBEsol, LAK and PBEsol+SOC: a crystal has few channels. In the transmission's longer slab r²SCAN leaves a force of 0.17 eV/Å on a relaxed atom.", "r²SCAN": 6.4, "PBEsol": 6.33, "LAK": 6.53, "PBEsol+SOC": 6.8}, {"member": "(107)[010] symmetric tilt boundary, at 38°", "note": "In r²SCAN, PBEsol, LAK and PBEsol+SOC: a crystal has few channels. In PBEsol+SOC: the program didn't reach its target for the k-points. In the transmission's longer slab r²SCAN leaves a force of 0.17 eV/Å on a relaxed atom.", "r²SCAN": 9.78, "PBEsol": 9.0, "LAK": 10.4, "PBEsol+SOC": 9.26}, {"member": "(105)[010] symmetric tilt boundary, at 52°", "note": "In r²SCAN, PBEsol, LAK and PBEsol+SOC: a crystal has few channels. In the transmission's longer slab r²SCAN leaves a force of 0.15 eV/Å on a relaxed atom.", "r²SCAN": 7.77, "PBEsol": 6.5, "LAK": 8.31, "PBEsol+SOC": 6.65}, {"member": "(104)[010] symmetric tilt boundary, at 63°", "note": "In r²SCAN, PBEsol, LAK and PBEsol+SOC: a crystal has few channels. In PBEsol and PBEsol+SOC: the program didn't reach its target for the k-points. In the transmission's longer slab r²SCAN leaves a force of 0.13 eV/Å on a relaxed atom.", "r²SCAN": 10.4, "PBEsol": 9.58, "LAK": 10.8, "PBEsol+SOC": 9.56}, {"member": "(103)[010] symmetric tilt boundary, at 78°", "note": "In r²SCAN, PBEsol, LAK and PBEsol+SOC: a crystal has few channels. ", "r²SCAN": 6.41, "PBEsol": 6.16, "LAK": 6.65, "PBEsol+SOC": 6.36}, {"member": "(307)[010] symmetric tilt boundary, at 92°", "note": "In r²SCAN, PBEsol, LAK and PBEsol+SOC: a crystal has few channels. ", "r²SCAN": 8.01, "PBEsol": 7.28, "LAK": 8.14, "PBEsol+SOC": 7.52}, {"member": "(102)[010] symmetric tilt boundary, at 101°", "note": "Few or none of the search's random starts led straight to this form, so a lower one may well exist. In r²SCAN, PBEsol, LAK and PBEsol+SOC: a crystal has few channels. In the transmission's longer slab r²SCAN leaves a force of 0.13 eV/Å on a relaxed atom.", "r²SCAN": 9.64, "PBEsol": 9.03, "LAK": 9.81, "PBEsol+SOC": 8.49}, {"member": "(305)[010] symmetric tilt boundary, at 111°", "note": "Few or none of the search's random starts led straight to this form, so a lower one may well exist. In r²SCAN, PBEsol, LAK and PBEsol+SOC: a crystal has few channels. In the transmission's longer slab r²SCAN leaves a force of 0.18 eV/Å on a relaxed atom.", "r²SCAN": 12.2, "PBEsol": 11.1, "LAK": 13.1, "PBEsol+SOC": 10.5}, {"member": "(203)[010] symmetric tilt boundary, at 117°", "note": "Few or none of the search's random starts led straight to this form, so a lower one may well exist. In r²SCAN, PBEsol, LAK and PBEsol+SOC: a crystal has few channels. In the transmission's longer slab r²SCAN leaves a force of 0.19 eV/Å on a relaxed atom.", "r²SCAN": 11.8, "PBEsol": 10.9, "LAK": 12.1, "PBEsol+SOC": 10.1}, {"member": "(101)[010] symmetric tilt boundary, at 135°", "note": "In r²SCAN, PBEsol, LAK and PBEsol+SOC: a crystal has few channels. In the transmission's longer slab r²SCAN leaves a force of 0.20 eV/Å on a relaxed atom.", "r²SCAN": 3.22, "PBEsol": 3.13, "LAK": 3.56, "PBEsol+SOC": 3.13}, {"member": "(201)[010] symmetric tilt boundary, at 157°", "note": "Few or none of the search's random starts led straight to this form, so a lower one may well exist. In r²SCAN, PBEsol, LAK and PBEsol+SOC: a crystal has few channels. In the transmission's longer slab r²SCAN leaves a force of 0.12 eV/Å on a relaxed atom.", "r²SCAN": 5.93, "PBEsol": 5.62, "LAK": 6.04, "PBEsol+SOC": 5.83}, {"member": "(301)[010] symmetric tilt boundary, at 164°", "note": "In r²SCAN and PBEsol+SOC: the program didn't reach its target for the k-points. In r²SCAN, PBEsol, LAK and PBEsol+SOC: a crystal has few channels. In the transmission's longer slab r²SCAN leaves a force of 0.11 eV/Å on a relaxed atom.", "r²SCAN": 12.1, "PBEsol": 11.8, "LAK": 12.0, "PBEsol+SOC": 11.1}, {"member": "(501)[010] symmetric tilt boundary, at 171°", "note": "In r²SCAN, PBEsol, LAK and PBEsol+SOC: a crystal has few channels. In the transmission's longer slab r²SCAN leaves a force of 0.15 eV/Å on a relaxed atom.", "r²SCAN": 8.13, "PBEsol": 7.34, "LAK": 8.69, "PBEsol+SOC": 7.68}], "agreement": {"margin": 0.02, "all methods": {"on_each_member's_sign": {"agree": 14, "disagree": 0}, "on_each_pair's_order": {"agree": 84, "disagree": 7}}, "PBEsol against r²SCAN": {"on_each_member's_sign": {"agree": 14, "disagree": 0}, "on_each_pair's_order": {"agree": 88, "disagree": 2, "too_close_to_tell": 1}, "mean_difference": -0.629, "mean_absolute_difference_as_percent_of_the_mean_size": 7.2, "mean_absolute_difference_in_changes_between_members_as_percent_of_their_mean_size": 14.1}, "LAK against r²SCAN": {"on_each_member's_sign": {"agree": 14, "disagree": 0}, "on_each_pair's_order": {"agree": 87, "disagree": 3, "too_close_to_tell": 1}, "mean_difference": 0.346, "mean_absolute_difference_as_percent_of_the_mean_size": 4.2, "mean_absolute_difference_in_changes_between_members_as_percent_of_their_mean_size": 9.9}, "PBEsol+SOC against r²SCAN": {"on_each_member's_sign": {"agree": 14, "disagree": 0}, "on_each_pair's_order": {"agree": 87, "disagree": 3, "too_close_to_tell": 1}, "mean_difference": -0.683, "mean_absolute_difference_as_percent_of_the_mean_size": 8.5, "mean_absolute_difference_in_changes_between_members_as_percent_of_their_mean_size": 23.8}}}]}